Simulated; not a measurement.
{"reaction": "[PbCl2]2 → 2 PbCl2", "what": "Splitting the dimer of lead dichloride, in the gas", "about": "Each species is calculated as one uncharged molecule in vacuum, in its lowest form found, whatever its form in a real solid, liquid or vapour. Molecules are chosen to fill series, and some have never been made.", "series": ["Splitting the dimer of MCl2, in the gas", "Splitting the dimer of PbZ2, in the gas"], "method": {"program": "The DFT code, in Gaussian basis sets, with all electrons and scalar relativity (X2C).", "structures": "Shapes, conformers and spins were searched with the learned potential OrbMol-v2. The lowest few of each spin were then relaxed in PBE0-D3(BJ), which also gave the harmonic vibrations. That used x2c-TZVPPall on C and H, and the energies' basis on other atoms.", "energies": "Single points on those structures, each with a search for lower electronic states, in x2c-TZVPPall (quadruple zeta from K on) with added diffuse functions, and with no counterpoise correction. Open shells are unrestricted, and so is a singlet where that lowers it. Each species has the spin that is lowest in ωB97M-V, which is the main method. ωB97M(2) is a double hybrid.", "CCSD(T)": "On restricted Hartree–Fock orbitals, in x2c-TZVPPall, plus MP2's change on going to x2c-QZVPPall with added diffuse functions. Hf to Hg instead have cc-pwCVTZ-PP and cc-pwCVQZ-PP, with core potentials. The valence is correlated, with any shells just under it, and the rest is frozen. It isn't extrapolated to a complete basis.", "thermal_terms": "An ideal gas at 1 bar, of rigid rotors with PBE0-D3(BJ)'s unscaled harmonic vibrations. The entropy of modes under about 100 cm⁻¹ is damped by Grimme's formula. Only one conformer counts, so entropies and free energies of floppy molecules are rough. All the methods share these terms, and the spin–orbit shift.", "charges_and_bond_orders": "Intrinsic charges and spin populations come from the DFT code's own form of intrinsic atomic orbitals, and bond orders are Wiberg–Mayer indices in similar orbitals.", "spin_orbit_coupling": "Its shift is that of self-consistent two-component PBE0, in a triple-zeta basis with spin–orbit core potentials on heavy atoms. A light degenerate radical has its first-order lowering instead, and a free F, Cl or Br atom has its hydride's shift plus that lowering (an atom's from the DFT code's built-in PBE atom)."}, "check_against_measurements": "This reaction counts as unchecked, as the check had too few cases like it. On 20 measured enthalpies of splitting dimers (halides of Li, Na, K, Al, Ga, In, Sn and Fe, and Al2Me6), ωB97M-V is off by a mean of 5 kJ/mol (3.1%), and passes the marks that were set beforehand.", "check_of_the_search": "Of 139 random reactions that were searched again, with 2.5 times the effort and other random starts, 0 of 263 species and 2 of 32 saddles came out over 4 kJ/mol lower. The largest fall in a barrier was 41 kJ/mol (13%). The reaction enthalpies moved by a mean of 0.1 kJ/mol (0.04%). That leaves out 1 whose repeat hadn't ended.", "products_less_reactants": {"enthalpy_at_298_K_kJ_per_mol": {"ωB97M-V": 128.8, "PBE0-D3(BJ)": 126.7, "r²SCAN-D4": 127.9, "ωB97M(2)": 128.6, "CCSD(T)": 128.0}, "agreement": "The 5 values agree on its sign. They span 2 kJ/mol, or 2% of ωB97M-V's.", "its_parts_kJ_per_mol": {"ωB97M-V electronic energy": 141.4, "spin–orbit shift": -7.8, "PBE0-D3(BJ) zero-point energy": -2.4, "heating to 298 K": -2.4}, "PBE0-D3(BJ)_entropy_at_298_K_J_per_mol_K": 170, "ωB97M-V_Gibbs_energy_at_1_bar_kJ_per_mol": {"298 K": 78, "500 K": 41, "700 K": 4}, "D3(BJ)_dispersion's_part_of_PBE0's_value_kJ_per_mol": 17.9}, "ceilings_on_the_rate": {"method": "A rough ceiling, as no path was searched: the equilibrium constant, times the rate at which the two products would rejoin if every collision of hard spheres 5 Å across did so, and at most kT/h. A barrier to rejoining, a change of spin or the need to line up makes the real rate lower, perhaps by powers of ten. It's the forward rate alone, in the high-pressure limit, so a small molecule at a reactor's pressure can be far slower, and a surface far faster. The rates aren't checked against measurements, and an error of 10 kJ/mol changes one 8-fold at 300 °C. The methods share their entropies, whose error can be tenfold too, and isn't in the spread.", "200 °C": {"log10_of_the_rate_per_s": {"ωB97M-V": 4.1, "PBE0-D3(BJ)": 4.4, "r²SCAN-D4": 4.2, "ωB97M(2)": 4.2, "CCSD(T)": 4.2}, "spread_across_methods_in_powers_of_ten": 0.2, "in_ωB97M-V": {"set_by": "the products' parting", "ΔH_kJ_per_mol": 126, "log10_of_the_prefactor_of_exp(−ΔH/RT)_per_s": 18.0}}, "300 °C": {"log10_of_the_rate_per_s": {"ωB97M-V": 6.7, "PBE0-D3(BJ)": 6.8, "r²SCAN-D4": 6.7, "ωB97M(2)": 6.7, "CCSD(T)": 6.7}, "spread_across_methods_in_powers_of_ten": 0.2, "in_ωB97M-V": {"set_by": "the products' parting", "ΔH_kJ_per_mol": 124, "log10_of_the_prefactor_of_exp(−ΔH/RT)_per_s": 18.0}}, "400 °C": {"log10_of_the_rate_per_s": {"ωB97M-V": 8.4, "PBE0-D3(BJ)": 8.6, "r²SCAN-D4": 8.5, "ωB97M(2)": 8.4, "CCSD(T)": 8.5}, "spread_across_methods_in_powers_of_ten": 0.2, "in_ωB97M-V": {"set_by": "the products' parting", "ΔH_kJ_per_mol": 122, "log10_of_the_prefactor_of_exp(−ΔH/RT)_per_s": 17.9}}}, "species": [{"species": "[PbCl2]2", "name": "lead dichloride dimer", "formula": "Cl4Pb2", "spin": "singlet", "starts_relaxed": {"by the learned potential": 48, "by DFT, until clearly higher": 5}, "in_PBE0-D3(BJ)": {"bonds_to_the_centre": [{"ligand": "Cl", "count": 1, "distances_Å": {"Pb–Cl": 2.469}, "bond_order": 0.87, "relaxed_force_constant_N_per_m": 161, "ligand's_intrinsic_charge_e": -0.44}, {"ligand": "Cl", "count": 2, "binds": "bridging", "distances_Å": {"Pb–Cl": [2.652, 2.728]}, "sum_of_those_bonds'_orders": 1.0, "ligand's_intrinsic_charge_e": -0.37}, {"ligand": "Cl", "count": 1, "distances_Å": {"Pb–Cl": 2.499}, "bond_order": 0.79, "relaxed_force_constant_N_per_m": 136, "ligand's_intrinsic_charge_e": -0.45}], "angles_degrees": {"Cl–Pb–Cl": [81, 95]}, "distance_between_the_centres_Å": 3.712, "bond_order_between_the_centres": 0.04, "centre's_charge_e": {"intrinsic": 0.83, "Bader": 1.23}, "dipole_moment_D": 3.53, "highest_filled_level_eV": -8.06, "orbital_gap_eV": 5.77, "zero_point_energy_kJ_per_mol": 11.1, "entropy_at_298_K_J_per_mol_K": 459, "strongest_harmonic_infrared_bands_[cm⁻¹,km/mol]": [[202, 98], [227, 44], [241, 17], [294, 35], [308, 78]], "atoms_Å": "Pb 0.000 0.000 0.000; Cl -0.822 0.600 -2.249; Cl -2.487 -0.341 1.066; Pb -1.677 -2.738 1.862; Cl 0.226 -1.682 3.091; Cl -0.254 -2.687 -0.376"}}, {"species": "PbCl2", "name": "lead dichloride", "formula": "Cl2Pb", "spin": "singlet", "spins_tried": ["singlet", "triplet"], "starts_relaxed": {"by the learned potential": 14, "by DFT, until clearly higher": 6}, "in_PBE0-D3(BJ)": {"bonds_to_the_centre": [{"ligand": "Cl", "count": 2, "distances_Å": {"Pb–Cl": 2.454}, "bond_order": 0.92, "relaxed_force_constant_N_per_m": 175, "ligand's_intrinsic_charge_e": -0.42}], "angles_degrees": {"Cl–Pb–Cl": [99]}, "centre's_charge_e": {"intrinsic": 0.83, "Bader": 1.17}, "dipole_moment_D": 4.45, "highest_filled_level_eV": -8.24, "orbital_gap_eV": 5.08, "zero_point_energy_kJ_per_mol": 4.4, "entropy_at_298_K_J_per_mol_K": 314, "strongest_harmonic_infrared_bands_[cm⁻¹,km/mol]": [[305, 89], [324, 40]], "atoms_Å": "Pb 0.000 0.000 0.000; Cl -2.229 -0.954 0.379; Cl 0.903 -1.732 -1.485"}}], "notes_on_the_results": {"remarks": ["The dimer is bridged by 2 Cl."]}, "run_times": ["search over shapes, conformers and spins, with the learned potential OrbMol-v2, 2 runs (3 to 6 atoms): 16 to 56 s each on 4 vCPUs (AMD EPYC).", "PBE0-D3(BJ) relaxations and vibrations, in the DFT code (6 atoms): 886 s on 8 vCPUs (AMD EPYC).", "single points in four functionals, with PBE0's charges and bond orders, in the DFT code (6 atoms): 118 s on 8 vCPUs (AMD EPYC).", "PBE0-D3(BJ) relaxations and vibrations, in the DFT code (3 atoms): 381 s on 4 vCPUs (AMD EPYC).", "single points in four functionals, with PBE0's charges and bond orders, in the DFT code (3 atoms): 48 s on 4 vCPUs (AMD EPYC).", "PBE0 single points without and with spin–orbit coupling, in the DFT code, 2 runs (3 to 6 atoms): 8 to 19 s each on 4 vCPUs (AMD EPYC).", "CCSD(T) in a triple-zeta basis, and MP2 in a quadruple-zeta one, in the DFT code (6 atoms): 85 s on 16 vCPUs (AMD EPYC).", "CCSD(T) in a triple-zeta basis, and MP2 in a quadruple-zeta one, in the DFT code (3 atoms): 11 s on 8 vCPUs (AMD EPYC)."]}